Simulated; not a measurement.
{"formula": "La4VOSe6", "space_group": "P6_3mc", "property": "relaxed structure and formation energy", "method": {"name": "r²SCAN", "program": "dft", "known_error": "On compounds other than oxides and halides in our tests, it missed measured formation enthalpies by 0.06 eV per atom and volumes by 1.6% on average. Its competing phases and elements may have used any of our builds. Put on one zero, their energies agreed within 0.13 meV per atom in nine of ten, but about one magnetic run in fifty ended in another state."}, "notes": ["A learned potential took the relaxation's first steps, and DFT finished it. No distortion of lower symmetry was looked for, except any that an order of spins or orbitals brings, so the crystal may be unstable against one.", "The hull is built from a list of measured and predicted phases of these elements, in the same method. Most of those were relaxed by a learned potential and then loosely by DFT, which in a few left the potential's cell as it was.", "In our tests the cohesive energies of 22 transition metals missed by 0.4 eV per atom on average, and a compound carries its elements' errors in proportion.", "A label such as La1 counts that element's sites, in the structure's order.", "Our list of phases has no other structure of this formula, so none was compared.", "Its gap is called direct or indirect in the zone of the magnetic cell, which is twice as large as the crystal's primitive cell and folds its bands.", "r²SCAN can choose the wrong magnetic order, or give one to a crystal that really has none."], "caution": "Some of these results are doubtful; see the notes after them.", "values": {"formation_energy_eV_per_atom": -2.359, "energy_above_hull_meV_per_atom": 0, "cohesive_energy_eV_per_atom": 5.56, "band_gap_eV": 1.85, "gap_is_direct": true, "least_direct_gap_eV": 1.85, "density_g_per_cm3": 6.2, "volume_Å3_per_atom": 24.46, "magnetic_order": "antiferromagnetic", "kind_of_order_is_decided_in_this_method": true, "net_moment_μB_per_formula_unit": 0.0, "dimensions_of_bonding": 3, "is_polar": true, "nearest_neighbours_Å": {"La–O": 2.37, "V–Se": 2.68, "La–Se": 2.97}, "neighbours": {"La1": "1 O at 2.37 Å and 9 Se (3 at 2.97, 3 at 3.63 and 3 at 3.73 Å)", "La2": "1 O at 2.42 Å, 7 Se at 3.04 to 3.31 Å and 1 V at 3.54 Å", "V": "6 Se (3 at 2.68 and 3 at 2.72 Å), 2 V at 3.53 Å and 3 La at 3.54 Å [VSe₆ octahedron, angles 81 to 98°]", "O": "4 La (1 at 2.37 and 3 at 2.42 Å)", "Se1": "2 V at 2.68 and 2.72 Å (82° apart) and 4 La (2 at 3.04, 1 at 3.10 and 1 at 3.63 Å)", "Se2": "6 La (5 at 2.97 to 3.31 and 1 at 3.73 Å)"}, "shortest_distances_of_other_pairs_Å": {"La–La": 3.92}, "lowest_mixture_of_other_formulas": [{"formula": "La2Se3", "space_group": "Pnma", "share_of_atoms": 0.417, "formation_energy_eV_per_atom": -2.348, "structure_is_by_analogy": true}, {"formula": "La2OSe2", "space_group": "P2_1/c", "share_of_atoms": 0.417, "formation_energy_eV_per_atom": -2.876, "structure_is_from": "the Materials Project"}, {"formula": "VSe", "space_group": "P6_3/mmc", "share_of_atoms": 0.167, "formation_energy_eV_per_atom": -1.059, "structure_is_from": "the Materials Project"}], "energy_above_that_mixture_meV_per_atom": -6}, "structure": {"cell": {"a": 9.794, "c": 7.067}, "sites": [["La", "2b", "1/3", "2/3", 0], ["La", "6c", 0.1992, 0.8008, 0.4525], ["V", "2a", 0, 0, 0.3021], ["O", "2b", "1/3", "2/3", 0.335], ["Se", "6c", 0.1207, 0.8793, 0.0565], ["Se", "6c", 0.4704, 0.5296, 0.739]], "relaxed_in": "r²SCAN", "before_relaxation": {"source": "a guess, made by putting other elements into another crystal's structure, and relaxing or resizing it with learned potentials", "space_group": "P6_3mc", "cell": {"a": 9.79, "c": 7.105}, "sites": [["La", "2b", "1/3", "2/3", 0], ["La", "6c", 0.1993, 0.8007, 0.4517], ["V", "2a", 0, 0, 0.3025], ["O", "2b", "1/3", "2/3", 0.3347], ["Se", "6c", 0.1211, 0.8789, 0.0575], ["Se", "6c", 0.47, 0.53, 0.7376]]}}, "notes_on_the_results": {"notes": ["Through its 1 O and 9 Se, La1 shares faces with 9 La, edges with 3 La, and corners with 6 La and 6 V. Through its 1 O and 7 Se, La2 shares faces with 5 La and 1 V, edges with 5 La and 1 V, and corners with 6 La and 1 V. Through its 6 Se, V shares faces with 3 La and 2 V, edges with 3 La, and corners with 9 La.", "The formation energy is relative to double hcp La, bcc V, O₂ molecules and trigonal Se.", "The relaxed crystal is itself among the listed phases, one built by analogy with a form of La₄MnOSe₆.", "Without a U, the gap in r²SCAN of a compound with moments on an open d shell can be several times too narrow."]}, "run_times": {"relaxation_and_ground_state": ["The learned potential PET-OMat, first guess at the structure, which DFT may not use (24 atoms): 13 s on 4 vCPUs (AMD EPYC).", "r²SCAN single point, 3 runs (24 atoms, 36 k-points): from 23 s (light settings) to 59 s (spin-polarised) on 4 vCPUs (AMD EPYC), summing to 2.0 min.", "r²SCAN single point, 8 runs (spin-polarised): from 18 s (24 atoms, 4×4×4 k-mesh, light settings) to 64 s (48 atoms, 36 k-points) on 16 vCPUs (AMD EPYC), summing to 5.5 min.", "r²SCAN relaxation, 2 runs (spin-polarised): 32 s (48 atoms, 8 k-points, 4 steps) and 43 s (24 atoms, 36 k-points, 6 steps) on 16 vCPUs (AMD EPYC).", "r²SCAN single point with band energies, 3 runs (48 atoms, 36 k-points, spin-polarised): from 1.7 min (bands at 10 k-points) to 3.0 min (bands at 29 k-points) on 16 vCPUs (AMD EPYC), summing to 6.8 min.", "Together these used 3.8 vCPU-hours."]}}